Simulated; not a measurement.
{"formula": "WMoO6", "space_group": "Amm2", "property": "dielectric response", "method": {"name": "r²SCAN perturbation theory, at 0 K", "program": "dft", "known_error": "In our tests against measurements, in r²SCAN, electronic permittivities over 5, in transition metals' compounds, were typically 16% too high (12 crystals), and static ones over 40 were from 6 to 130% too high, the largest worst (8, mostly measured at room temperature)."}, "notes": ["The indices and the reflectance, at normal incidence, hold well below the gap and above the vibrations, and the polarisability is by Clausius and Mossotti's relation. A single permittivity is a mean over directions, and the single index and the reflectance follow from the mean electronic permittivity. The principal indices are listed lowest first, and the birefringence is their spread.", "Tensors have x along a and y in the plane of a and b, and a Born tensor is that of the atom at its site's listed position, with a row for each direction of the field. An element's sites are numbered in the structure's order.", "The listed frequencies are harmonic, at Γ and transverse, with each degenerate set given once. Stability away from Γ wasn't calculated.", "The static permittivity is for a cell that keeps its shape, so it leaves out any part from a piezoelectric strain.", "The values leave out spin–orbit coupling.", "The remaining notes are on the crystal's structure and ground state.", "The gap in r²SCAN is typically 20 to 30% too narrow, by our tests."], "structure": {"cell": {"a": 7.364, "b": 5.512, "c": 5.559}, "sites": [["W", "2a", 0, 0, 0], ["Mo", "2b", 0.5, 0, 0.1482], ["O", "4c", 0.2509, 0, 0.0694], ["O", "4d", 0, 0.2455, 0.7965], ["O", "4e", 0.5, 0.2444, 0.3425]], "relaxed_in": "r²SCAN", "starting_structure": "a calculated one from the Materials Project"}, "values": {"static_permittivity": 65.6, "electronic_permittivity": 5.11, "ionic_permittivity": 60.5, "refractive_index": 2.26, "principal_refractive_indices": [2.065, 2.201, 2.494], "birefringence": 0.429, "reflectance_below_the_gap": 0.149, "electronic_polarisability_Å3_per_formula_unit": 15.6, "static_permittivity_tensor": [[177, 0, 0], [0, 11.3, 0], [0, 0, 8.9]], "electronic_permittivity_tensor": [[6.22, 0, 0], [0, 4.84, 0], [0, 0, 4.26]], "born_charges_e": [{"site": "W", "mean": 8.5, "tensor": [[10.77, 0, 0], [0, 8.02, 0], [0, 0, 6.72]]}, {"site": "Mo", "mean": 7.78, "tensor": [[10.11, 0, 0], [0, 7.43, 0], [0, 0, 5.8]]}, {"site": "O1", "mean": -3.37, "tensor": [[-7.95, 0, -1.71], [0, -0.95, 0], [-0.79, 0, -1.21]]}, {"site": "O2", "mean": -2.54, "tensor": [[-1.34, 0, 0], [0, -3.51, 2.32], [0, 2.03, -2.76]]}, {"site": "O3", "mean": -2.24, "tensor": [[-1.15, 0, 0], [0, -3.27, -2.12], [0, -1.76, -2.3]]}], "infrared_active_frequencies_cm-1": [85, 121, 122, 231, 262, 283, 284, 312, 322, 345, 347, 450, 584, 720, 767, 803, 860, 985], "permittivity_that_each_adds": [0.02, 54.5, 0.01, 0.0, 0.2, 0.16, 0.07, 0.09, 0.42, 0.38, 0.92, 0.01, 1.99, 0.51, 0.62, 0.35, 0.22, 0.0], "other_optical_frequencies_cm-1": [266, 290, 320], "highest_polar_longitudinal_frequency_cm-1": 998}, "ground_state": {"method": "r²SCAN", "program": "dft", "energy_above_hull_meV_per_atom": 7, "magnetic_order": "none"}, "notes_on_the_results": {"notes": ["Of the 60.5 that the ions add to the mean permittivity, 54.5 comes from the vibration at 121 cm⁻¹ (kinetic energy 76% O and 15% W). The polar vibrations' mean frequency, weighted by what each adds and taken over inverse squares, is 127 cm⁻¹.", "The lowest optical vibration's kinetic energy is 40% Mo, 31% W and 28% O, and the highest one's 100% O."]}, "run_times": {"this_property": ["r²SCAN DFPT Γ-point phonons, permittivity and Born charges with their ground state (8 atoms, 128 k-points, 128-point k-mesh for the field's response in a reduced basis): 2.1 min on 16 vCPUs (AMD EPYC)."]}}